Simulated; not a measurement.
{"series": "Capture at the (0/-1) level of Cr on a group-IV site, in several hosts", "what_changes": "the host", "about": "These values are gathered from the members' own records, and the series may have further members that aren't given here. A pair of members is compared in the methods that have both. The methods disagree on it if two put it in opposite orders, each by more than any stated margin, and it's otherwise too close to tell if one is within that margin. Signs are counted likewise. A percentage is null where the mean size is within the margin. Agreement between methods doesn't show that they're right.", "quantities": [{"quantity": "the level above the valence band, in eV", "methods_and_checks": ["DFT, in supercells of 120 to 224 sites, with the screened hybrid HSE06, r²SCAN with 1/ε∞ of exact exchange (DD-r²SCAN), the middle-range hybrid HISS and plain r²SCAN. Each has its own band edges and its own curves, along the line between the two charges' minima. A small v is a vacancy. HSE06's levels passed their lab check, missing 55 measured ones, mostly in Si, Ge and GaN, by 0.13 eV on average (10% of the gap), while HISS's and r²SCAN's failed it. HSE06's differences within a host missed by 0.14 eV, nearly their own mean size, its only three in oxides were about 0.4 eV too shallow, and no gate oxide or silicon nitride was checked."], "members": [{"member": "Cr_Ge in germanium", "note": "Its own record has further notes.", "HSE06": 0.36, "DD-r²SCAN": 0.39, "r²SCAN": 0.32}, {"member": "Cr_Si in SiGe, ordered as zinc blende (the real alloy is random)", "note": "Its own record has further notes.", "HSE06": 0.64, "DD-r²SCAN": 0.68, "r²SCAN": 0.58}, {"member": "Cr_Si in silicon", "note": "Its own record has further notes. It's outside the gap in r²SCAN.", "HSE06": 0.88, "DD-r²SCAN": 0.92, "HISS": 1.04, "r²SCAN": 0.78}, {"member": "Cr_Si in 4H-SiC", "note": "It lies on the quasi-cubic site of Si.", "HSE06": 2.35, "HISS": 2.43, "r²SCAN": 2.2}, {"member": "Cr_C in diamond", "HSE06": 4.1, "DD-r²SCAN": 4.33, "HISS": 4.44, "r²SCAN": 3.64}]}, {"quantity": "the mean of the two charges' relaxation energies, in eV", "methods_and_checks": ["DFT, in supercells of 120 to 224 sites, with the screened hybrid HSE06, r²SCAN with 1/ε∞ of exact exchange (DD-r²SCAN), the middle-range hybrid HISS and plain r²SCAN. Each has its own band edges and its own curves, along the line between the two charges' minima. A small v is a vacancy. These missed their lab check: 20 in HSE06, mostly in GaN, were too large by 0.17 eV on average (53% of their mean), as an offset and not a factor, though changes within a host were good to 28%."], "members": [{"member": "Cr_Ge in germanium", "note": "Its own record has further notes."}, {"member": "Cr_Si in SiGe, ordered as zinc blende (the real alloy is random)", "note": "Its own record has further notes.", "DD-r²SCAN": 0.12, "r²SCAN": 0.09}, {"member": "Cr_Si in silicon", "note": "Its own record has further notes."}, {"member": "Cr_Si in 4H-SiC", "note": "It lies on the quasi-cubic site of Si.", "HSE06": 0.4, "DD-r²SCAN": 0.41, "r²SCAN": 0.33}, {"member": "Cr_C in diamond", "HSE06": 0.03, "DD-r²SCAN": 0.03, "HISS": 0.03, "r²SCAN": 0.03}]}, {"quantity": "the classical barrier to capturing an electron, in eV, where the level is in the gap and the curves give one under 2.5", "methods_and_checks": ["DFT, in supercells of 120 to 224 sites, with the screened hybrid HSE06, r²SCAN with 1/ε∞ of exact exchange (DD-r²SCAN), the middle-range hybrid HISS and plain r²SCAN. Each has its own band edges and its own curves, along the line between the two charges' minima. A small v is a vacancy. These missed their lab check: half of 16 in HSE06 were 0.12 to 2.3 eV where the measured activation energy is under 0.09, so a high one doesn't show that the real capture is slow."], "members": [{"member": "Cr_Ge in germanium", "note": "Its own record has further notes. HSE06's, DD-r²SCAN's, HISS's and r²SCAN's rest on an extended curve.", "r²SCAN": 0.0}, {"member": "Cr_Si in SiGe, ordered as zinc blende (the real alloy is random)", "note": "Its own record has further notes. HSE06's, DD-r²SCAN's, HISS's and r²SCAN's rest on an extended curve.", "r²SCAN": 0.02}, {"member": "Cr_Si in silicon", "note": "Its own record has further notes. HSE06's, DD-r²SCAN's and HISS's rest on an extended curve.", "HSE06": 0.03, "DD-r²SCAN": 0.02}, {"member": "Cr_Si in 4H-SiC", "note": "It lies on the quasi-cubic site of Si. HSE06's, DD-r²SCAN's, HISS's and r²SCAN's rest on an extended curve.", "r²SCAN": 0.01}, {"member": "Cr_C in diamond", "note": "HSE06's is over 2.5."}]}, {"quantity": "the classical barrier to capturing a hole, in eV, where the level is in the gap and the curves give one under 2.5", "methods_and_checks": ["DFT, in supercells of 120 to 224 sites, with the screened hybrid HSE06, r²SCAN with 1/ε∞ of exact exchange (DD-r²SCAN), the middle-range hybrid HISS and plain r²SCAN. Each has its own band edges and its own curves, along the line between the two charges' minima. A small v is a vacancy. These missed their lab check: half of 16 in HSE06 were 0.12 to 2.3 eV where the measured activation energy is under 0.09, so a high one doesn't show that the real capture is slow."], "members": [{"member": "Cr_Ge in germanium", "note": "Its own record has further notes. HSE06's, DD-r²SCAN's, HISS's and r²SCAN's rest on an extended curve.", "HSE06": 0.09}, {"member": "Cr_Si in SiGe, ordered as zinc blende (the real alloy is random)", "note": "Its own record has further notes. HSE06's, DD-r²SCAN's, HISS's and r²SCAN's rest on an extended curve."}, {"member": "Cr_Si in silicon", "note": "Its own record has further notes. HSE06's is 1.0 to over 2.5, by where the extension begins. In HSE06 the range of the hole's barrier includes an extension from a point at which two orbitals seem to mix, which tends to be too high."}, {"member": "Cr_Si in 4H-SiC", "note": "It lies on the quasi-cubic site of Si. HSE06's is over 2.5."}, {"member": "Cr_C in diamond", "note": "HSE06's is over 2.5."}]}]}